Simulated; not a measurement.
{"step": "Ru(CH2CHCHCH2)(PhEt)* + O* → Ru(cyclo[C(CHCH3)CHCHCHCHCH])(CH2CHCHCH2)* + OH*", "abbreviations": {"PhEt": "ethylbenzene, C8H10"}, "face": "Ru(10-11)", "about": "Part of a network of reactions for the thermal atomic layer deposition of Ru on itself. The slab was cut from the crystal at rev-vdW-DF2's lattice (a = 2.711, c = 4.276 Å), and is 6.5 Å thick, with its lowest 50% of atoms held. In rev-vdW-DF2 its surface energy is 10% above that of the lowest face that was tried, (0001). In rev-vdW-DF2's tests of this slab with Cl, CO and an adatom, a finer k-mesh than the energies' moved an energy of adsorption by up to 0.02 eV (1.0%), a wider cell (where the site was the same) by 0.008 eV (0.4%), and more held layers by 0.09 eV (4.8%), where the percentages are of those energies' mean size.", "method": "Plane-wave PAW DFT in our DFT code. rev-vdW-DF2 made the structures and vibrations, from starts that learned potentials proposed, and r²SCAN+rVV10, optB88-vdW and RPBE are single points on those structures. optB88-vdW is close kin to rev-vdW-DF2, so their agreement shows little, and RPBE has no dispersion, so it binds large fragments too weakly. A star marks what is adsorbed. Each fragment is alone in its cell on a clean face, where a film that grows is crowded and rough. Energies are electronic, with no zero-point energy unless they say so. The slab is Ru96, with its lowest 48 atoms held, in a cell of 1.59 nm² by 25 Å, with a dipole correction. Its k-mesh is 2×2 shifted for structures and 2×2 shifted for energies, which are extrapolated from a Gaussian smearing of 0.2 eV. Each energy had a search for lower electronic states. rev-vdW-DF2's also tested for a magnet, and the other methods have spin only where it found one. Wavenumbers are with the slab held still, so by the reduced mass the stretch of a bond to one of its atoms is too low, by up to about half where that atom is much the lighter. Reactants and products are each at their lowest found, and apart, from runs that aren't among those timed here. For a metal complex that any cycle doses, a whole silane, H2, O2, O3 and N2O, that is only among the forms in which it lands from the gas. Atoms count as bonded within 1.22 times the sum of their covalent radii plus 0.1 Å, and hollows of different stacking aren't told apart.", "search": "The learned potential PET-MAD began 18 scans and 40 guesses with the bonds half made, and refined the lowest, which it also tried at 24 other places. Another learned potential climbed from 32 copies of the lowest tops. A second search began from a low pose of Ru(CH2CHCHCH2)(PhEt)* that DFT had relaxed. DFT tried 3 of the lowest paths, and a lower one may exist. Moves between sites and conformers are taken to be faster than the step. One calculator jumped between all these structures, which is the likely cause of any warning on its trajectory's energy.", "known_errors": ["Against 15 barriers of small molecules on Ru, Rh, Ir and NiAl, derived from measurements (three are those of functionals that match molecular beams, one of them RPBE), the mean absolute error was 0.41 eV (46% of the mean size) in rev-vdW-DF2, 0.50 (55%) in r²SCAN+rVV10, 0.35 (39%) in optB88-vdW and 0.16 (18%) in RPBE. On average rev-vdW-DF2 put the 7 from the gas 0.56 eV (77%) too low, the 5 splittings on the surface 0.29 eV (31%) too low and the 3 recombinations 0.28 eV (22%) too high. In rev-vdW-DF2, 29 differences between them of over 0.2 eV (0.87 on average) were 58% off, and 86% had the right sign. So rev-vdW-DF2 missed our pass mark (0.2 eV and 25%, with differences under 50% off and 85% right in sign). RPBE met it. Trends between faces are barely tested. No measured case had a halogen, a precursor or a large ligand, or was on Mo or a silicide.", "In all 26 whole reactions that were checked against tabulated enthalpies (of metal halides, carbonyls and RuO₄), all four methods put the way from the gaseous precursor to the film too far uphill, by a mean 1.6 to 1.9 eV a molecule (47% to 57% of the mean size). Their spread doesn't show this error, and how it's shared among the steps is unknown.", "A random 162 steps were searched again on PET-MAD alone, about three times as hard and from another seed. In rev-vdW-DF2 its top was over 0.1 eV lower (about 14% of a typical barrier) in 24, and that much higher in 11. Only 10 of the lower ones were converged saddles that lead to the products, and those were at most 0.5 eV lower.", "As a test of the program alone, VASP made r²SCAN+rVV10 single points on the same structures for 1099 steps of smaller fragments without spin. Its barriers differed from our DFT code's by a mean 0.004 eV (0.6% of their mean size), and by at most 0.03."], "outcome": "The top is a saddle that was converged on DFT's forces, with a negative curvature along its mode. DFT relaxations from its two sides gave the structures before and after it. Those could stop at 0.05 eV/Å, so either may be a shelf and no true minimum.", "top_above_the_reactants_eV": {"rev-vdW-DF2": 1.56, "r²SCAN+rVV10": 1.6, "optB88-vdW": 1.55, "RPBE": 1.72, "range": "0.17 eV, 11% of their mean size (0.05 eV without RPBE)"}, "reaction_energy_eV": {"rev-vdW-DF2": -0.02, "r²SCAN+rVV10": -0.11, "optB88-vdW": -0.05, "RPBE": 0.2, "range": "0.31 eV, of values near zero (0.09 eV without RPBE)", "signs": "differ, but only by RPBE's"}, "rates": {"about": "By transition-state theory, at kT/h over the highest in free energy of the top and the two sides, with no tunnelling, diffusion or count of equivalent paths. Where two fragments meet, a constant is per site, and is to be multiplied by both coverages. The adsorbate's atoms vibrate harmonically on a rigid slab, with imaginary modes and those under 50 cm⁻¹ raised to that, which understates the entropy of what is loosely bound.", "°C": [200, 300, 400], "forward": {"rev-vdW-DF2_zero_point_change_to_the_top_eV": -0.19, "rev-vdW-DF2_prefactor_over_the_top_at_300_°C_per_s": "2.7e+12", "log10_rate_constant_per_s": {"rev-vdW-DF2": [-2.2, 0.4, 2.2], "r²SCAN+rVV10": [-2.7, 0.0, 1.9], "optB88-vdW": [-2.2, 0.4, 2.3], "RPBE": [-3.9, -1.0, 1.0], "range": [1.7, 1.4, 1.3], "range_without_RPBE": [0.5, 0.4, 0.4]}}, "backward": {"rev-vdW-DF2_zero_point_change_to_the_top_eV": -0.2, "rev-vdW-DF2_prefactor_over_the_top_at_300_°C_per_s": "3.4e+12", "log10_rate_constant_per_s": {"rev-vdW-DF2": [-2.2, 0.4, 2.2], "r²SCAN+rVV10": [-3.5, -0.7, 1.3], "optB88-vdW": [-2.4, 0.3, 2.1], "RPBE": [-1.5, 1.0, 2.7], "range": [2.0, 1.7, 1.4], "range_without_RPBE": [1.3, 1.1, 0.9]}}}, "in_rev-vdW-DF2": {"apart": {"Ru(CH2CHCHCH2)(PhEt)*": "Ru to 5 Ru; C to 2 Ru (×2); C to 1 Ru (×6)", "O*": "O to 3 Ru", "Ru(cyclo[C(CHCH3)CHCHCHCHCH])(CH2CHCHCH2)*": "Ru to 4 Ru; C to 1 Ru (×7); C to 2 Ru", "OH*": "O to 3 Ru"}, "along_the_path": {"before": {"eV_against_the_top_on_the_structures_mesh": -0.63, "parting_C16–H18_Å": 1.1, "forming_H18–O30_Å": 2.19, "bonded": "Ru to 4 Ru; C to 2 Ru (×3); C to 1 Ru (×5); O to 2 Ru"}, "top": {"eV_against_the_top_on_the_structures_mesh": 0.0, "parting_C16–H18_Å": 1.41, "forming_H18–O30_Å": 1.2, "bonded": "Ru to 4 Ru; C to 2 Ru; C to 1 Ru (×7); O to 2 Ru"}, "after": {"eV_against_the_top_on_the_structures_mesh": -0.38, "parting_C16–H18_Å": 2.43, "forming_H18–O30_Å": 0.98, "bonded": "Ru to 5 Ru; C to 2 Ru; C to 1 Ru (×6); O to 2 Ru"}}, "at_the_top": {"bonds_to_the_slab_Å": {"Ru1–Ru(s)": [2.4, 2.42, 2.71, 2.86], "C2–Ru(s)": [2.17, 2.48], "C5–Ru(s)": [2.28], "C7–Ru(s)": [2.16], "C9–Ru(s)": [2.52], "C20–Ru(s)": [2.2], "C22–Ru(s)": [2.2], "C24–Ru(s)": [2.2], "C26–Ru(s)": [2.23], "O30–Ru(s)": [2.0, 2.01]}, "own_bonds_Å": {"C2–C5": 1.45, "C5–C7": 1.46, "Ru1–C9": 2.13, "C7–C9": 1.48, "C12–C16": 1.52, "C16–C19": 1.42, "C19–C20": 1.45, "C20–C22": 1.45, "C22–C24": 1.47, "C24–C26": 1.44, "Ru1–C28": 2.19, "C19–C28": 1.46, "C26–C28": 1.47, "H18–O30": 1.2}, "bader_charge_e": -1.42, "bader_charges_e": {"Ru1": 0.26, "C2": -0.2, "C5": -0.15, "C7": -0.11, "C9": -0.24, "C12": 0.04, "C16": -0.12, "C19": -0.0, "C20": -0.12, "C22": -0.14, "C24": -0.14, "C26": -0.11, "C28": -0.15, "O30": -0.94}, "work_function_eV": {"clean": 5.2, "with_it": 4.13}, "d_band_centre_of_the_bonded_atoms_when_clean_eV": -1.37, "largest_move_of_a_slab_atom_Å": 0.18, "wavenumbers_cm-1": "1338i 67 79 113 118 132 141 150 166 173 176 182 193 249 263 284 308 318 340 345 390 403 426 441 449 476 483 513 523 553 588 608 631 681 721 767 776 788 797 822 824 846 863 885 900 947 951 968 981 988 1001 1035 1045 1054 1088 1106 1111 1144 1150 1187 1241 1260 1272 1292 1304 1312 1342 1345 1352 1364 1365 1387 1431 1444 1470 2564 2617 2693 2827 2845 2879 2918 2921 2975 2982 2985 3016 3035 3060 3064", "structure_Å": "Ru1 0.00 0.00 1.53; C2 -3.91 3.25 1.74; H3 -4.51 4.18 1.98; H4 -4.30 2.38 2.29; C5 -2.48 3.47 1.72; H6 -2.17 4.54 1.81; C7 -1.44 2.52 2.11; H8 -0.61 2.96 2.68; C9 -1.67 1.07 2.30; H10 -1.47 0.66 3.32; H11 -2.74 0.76 2.07; C12 3.48 2.73 4.01; H13 3.04 3.68 4.36; H14 4.24 3.00 3.26; H15 3.99 2.26 4.87; C16 2.39 1.84 3.44; H17 1.45 1.85 4.00; H18 2.11 2.64 2.31; C19 2.70 0.58 2.85; C20 4.01 0.32 2.30; H21 4.81 1.00 2.61; C22 4.41 -1.00 1.85; H23 5.46 -1.29 2.02; C24 3.42 -2.09 1.88; H25 3.82 -3.11 2.05; C26 2.09 -1.82 2.35; H27 1.50 -2.66 2.73; C28 1.70 -0.48 2.82; H29 1.06 -0.50 3.73; O30 2.23 3.44 1.42; Ru(s) 1.38 0.68 -0.31; Ru(s) -0.50 -1.55 -0.26; Ru(s) -0.62 2.24 0.13; Ru(s) -2.46 0.16 0.09; Ru(s) -3.29 2.71 -0.27; Ru(s) -5.30 4.41 0.05; Ru(s) 3.96 0.27 0.11; Ru(s) 2.12 -1.87 0.12; Ru(s) 3.06 2.73 -0.26; Ru(s) 1.06 4.44 0.13"}}, "notes": ["Whatever has over nine atoms other than H is in a wider cell than the rest. Each energy is taken against its own cell's clean slab."], "doubts": ["Some of these results are doubtful; see the notes after them."], "notes_on_the_results": {"doubts": ["Ru(CH2CHCHCH2)(PhEt)* has a ring that lies on the slab, and holds its Ru by only one carbon, so it's well on the way to splitting.", "Ru(cyclo[C(CHCH3)CHCHCHCHCH])(CH2CHCHCH2)* is 0.19 eV higher in rev-vdW-DF2 in the lowest pose found with no bond past the usual limit."]}, "run_times": ["a search for a fragment's poses with the learned potential PET-MAD (125 atoms): 1,212 s on 16 vCPUs (AMD EPYC).", "a search for a step's saddles with the learned potential PET-MAD, 2 runs (126 atoms): 1,551 to 1,767 s each on 16 vCPUs (AMD EPYC, Intel Xeon).", "rev-vdW-DF2 search for a saddle and its ends in our DFT code, with the learned potential PET-MAD choosing the steps, 3 runs (126 atoms): 875 to 3,313 s each on 16 vCPUs (AMD EPYC, Intel Xeon).", "rev-vdW-DF2 relaxation of a slab in our DFT code (96 atoms): 107 s on 16 vCPUs (Intel Xeon).", "rev-vdW-DF2 single point on a slab in our DFT code, with a search for lower electronic states, 3 runs (96 to 126 atoms): 45 to 844 s each on 16 vCPUs (AMD EPYC, Intel Xeon).", "r²SCAN+rVV10 single point on a slab in our DFT code, with a search for lower electronic states, 2 runs (96 to 126 atoms): 372 to 422 s each on 16 vCPUs (AMD EPYC, Intel Xeon).", "optB88-vdW single point on a slab in our DFT code, with a search for lower electronic states, 2 runs (96 to 126 atoms): 58 to 151 s each on 16 vCPUs (AMD EPYC, Intel Xeon).", "RPBE single point on a slab in our DFT code, with a search for lower electronic states, 2 runs (96 to 126 atoms): 39 to 58 s each on 16 vCPUs (AMD EPYC).", "searches for saddles and their ends with a learned potential, and not DFT (126 atoms): 29 s on one shared H100.", "rev-vdW-DF2 force constants of an adsorbate by finite differences in our DFT code, 5 runs (126 atoms): 1,418 to 3,531 s each on 16 vCPUs (AMD EPYC, Intel Xeon)."]}